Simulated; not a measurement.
{"formula": "CaLaNi2", "space_group": "R3m", "property": "magnetic ground state among collinear orders", "method": {"name": "r²SCAN+rVV10", "program": "dft", "known_error": "On metals of V to Ni other than oxides and halides in our tests, it told rightly whether a magnet has a net moment or is an antiferromagnet in 82 of 96, made strong magnets' net moments 14% too large on average, and gave moments to 13 of 22 that have no magnetic order. Its competing phases and elements may have used any of our builds. Put on one zero, their energies agreed within 0.13 meV per atom in nine of ten, but about one magnetic run in fifty ended in another state."}, "notes": ["The moments are spins alone, and a site's is that within a sphere whose radius is about 0.4 of its atom's shortest bond.", "A label such as Ni1 counts that element's sites, in the structure's order.", "Plain r²SCAN's moments in the antiferromagnetic metals that we tested were about right where the measured ones are large, but 1 to 2 μB too high where those are about 2 μB or less. Plain r²SCAN also gives moments, small or large, to many metals that have no magnetic order."], "caution": "Some of these results are doubtful; see the notes after them.", "values": {"magnetic_order": "antiferromagnetic", "kind_of_order_is_decided_in_this_method": false, "net_moment_μB_per_formula_unit": 0.0, "site_moments_μB": {"La": [0.06, -0.06], "Ni1": [0.31, -0.31], "Ni2": [0.3, -0.3]}, "list_of_orders": [{"order": "the ground state's order (spins opposed in all of the Ni1–Ni2 pairs at 7.29 Å)", "energy_meV_per_magnetic_atom": -1.2}, {"order": "parallel spins", "energy_meV_per_magnetic_atom": 0}, {"order": "no moments", "energy_meV_per_magnetic_atom": 5.9}]}, "structure": {"cell": {"a": 4.02, "c": 21.849}, "sites": [["Ca", "3a", 0, 0, 0], ["La", "3a", 0, 0, 0.1699], ["Ni", "3a", 0, 0, 0.4218], ["Ni", "3a", 0, 0, 0.7554]], "relaxed_in": "r²SCAN+rVV10", "starting_structure": "a calculated one from the Alexandria database"}, "ground_state": {"method": "r²SCAN+rVV10", "program": "dft", "energy_above_hull_meV_per_atom": 53}, "notes_on_the_results": {"notes": ["By their coarse meshes of k-points, the list's energies can be several meV off.", "The magnetic order is undecided, since the lowest states are too close to rank with confidence. One of them has a net moment of 0.5 μB per formula unit, and the values are for another. Spins are parallel out to 6.96 Å, and opposed in all of the Ni1–Ni2 pairs at 7.29 Å and in all at 7.64 Å. The spins form alternating (001) layers, 7.3 Å apart. DFT often gives a metal weak moments that the real one lacks, so this one's may not be real.", "This is the lowest state found from nine collinear starts. The list's distances and energies, per Ni, are from rougher runs with fewer k-points, on the structure relaxed from parallel spins. With the full k-points, and relaxed only where that promised a gain, this state lies 0.8 meV per Ni below parallel spins. Relaxing this order promised next to no gain, so its structure is the one to which the parallel start relaxed."]}}